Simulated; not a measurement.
{"formula": "Zr2Au", "space_group": "C2/m", "property": "optical response and colour of a metal", "method": {"name": "r²SCAN", "program": "dft", "known_error": "In our tests on 21 metals, its reflectance near 633 nm missed the measured one by 4 percentage points in the median, but by 19 to 28 in copper, TiN and AuAl₂, and in an earlier test by 38 in VN."}, "notes": ["The spectrum is that of independent particles, without local fields or spin–orbit coupling. The free electrons' damping isn't calculated, but taken as 0.1 eV. The transitions between bands are smeared by 0.1 eV, and their lifetimes, which would smooth peaks and dips, are left out.", "A reflectance is a flat surface's at normal incidence, and the colour is that of its mirror reflection in daylight. They and ε are means over polarisations. The film is free-standing and has that mean ε, and the sunlight is AM1.5G. The sphere is far smaller than the wavelength, and a value for a range is a mean over photon energy.", "r²SCAN puts the filled d bands of Au too high, so any transitions from them begin too low, in a true metal by some tenths of an eV.", "The lowest plasmon is taken as the first energy at which ε₁ rises through zero with an ε₂ under 2, or under 5 if that zero is sharp. The strongest peak of energy loss can lie far higher. Over 8 eV ε₁ often grazes zero, so the plasmon can be many eV wide, and another zero could have counted. Its energy hasn't been tested against measurement."], "structure": {"cell": {"a": 12.195, "b": 3.367, "c": 6.368, "beta": 104.87}, "sites": [["Zr", "4i", 0.0195, 0, 0.2588], ["Zr", "4i", 0.3225, 0, 0.3789], ["Au", "4i", 0.3385, 0, 0.9296]], "relaxed_in": "r²SCAN", "starting_structure": "a calculated one from the Alexandria database"}, "values": {"unscreened_plasma_energy_of_free_electrons_eV": 3.29, "least_unscreened_plasma_energy_over_polarisations_eV": 3.0, "polarisation_of_plasmon_and_onset": "in the direction in which the crystal conducts best", "lowest_plasmon_eV": 13.61, "interband_onset_eV": null, "reflectance_percent": {"450 nm": 53, "550 nm": 54, "633 nm": 57, "650 nm": 58}, "permittivity_at_633_nm": {"ε1": -1.8, "ε2": 23}, "interband_ε2": {"0.5 eV": 65, "0.75 eV": 46, "1 eV": 39, "1.25 eV": 34, "1.5 eV": 29, "2 eV": 23, "3 eV": 16, "5 eV": 7.9}, "plasmonic_quality_−ε1/ε2_at_633_nm": 0.08, "colour_CIELAB": {"L*": 79, "a*": 1, "b*": 2, "C*": 2}, "sunlight_absorbed_by_an_opaque_piece_percent": 41, "daylight_through_a_10_nm_film_percent": 22, "width_of_hyperbolic_range_eV": 0.0, "absorption_of_a_small_sphere_in_water_um2_per_um3": {"400 to 700 nm": 14, "700 to 1350 nm": 4.5}, "mean_interband_ε2_from_800_to_2500_nm": 40}, "ground_state": {"method": "r²SCAN", "program": "dft", "energy_above_hull_meV_per_atom": 78, "magnetic_order": "none"}, "notes_on_the_results": {"notes": ["The free electrons' plasma energy is 3.29 eV (3.6 along b, 3.2 at 9° from c and 3.0 nearly perpendicular to the bc plane). The plasmon is given for light polarised in the direction in which the crystal conducts best. That polarisation's ε₁ first rises through zero at 0.91 eV, but with an ε₂ of 43 that is too damped to count as a plasmon. The lowest zero that is sharp, or has little loss, is the plasmon at 13.61 eV.", "For light polarised in the direction in which the crystal conducts best, the ε₂ of the transitions between bands is already over 1 at 0.3 eV, the lowest energy that is looked at, so no onset is given. A clear window, in which it stays under 1 just above the plasmon, is looked for only where the plasmon lies under 5 eV.", "At 633 nm, depending on the polarisation, the reflectance runs from 55 to 61%, a contrast of 6 points.", "The absorption of a small sphere of it in water has no strong, clear peak between 0.5 and 5 eV, but rises to 62 μm² per μm³ by 5 eV. The sphere's plasmon needs ε₁ near −3.5 and a small ε₂.", "From 0.65 eV to 1.91 eV, ε₁ is negative for one polarisation and positive for another, and that is the widest of several such stretches. But to count as hyperbolic it has to be larger in size than ε₂ in both, and no such range is 0.05 eV wide. Within that stretch it comes nearest at 1.27 eV, where ε is −6.7 + 31i at 27° from c and 7.6 + 35i at 12° from a.", "The remaining notes are on the crystal's structure and ground state.", "The crystal lies 78 meV per atom above another structure of this formula, a measured one (COD 1510330) in space group I4/mmm."]}, "run_times": {"this_property": ["r²SCAN single point with independent-particle optics (6 atoms, 540 k-points, 270-point k-mesh for the optics, 102 bands, k·p interpolation between the k-points): 2.0 min on 4 vCPUs (Intel Xeon)."]}}